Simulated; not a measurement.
{"material": "amorphous Al₇₈Hf₁₁Ti₁₁ oxide", "family": "amorphous high-κ oxides", "design": {"base": "Al", "second": "Hf", "second_percent": 11, "third": "Ti", "third_percent": 11, "fourth": null, "fourth_percent": 0, "nitrogen": 0}, "nominal_atomic_percent": {"Al": 29.89, "Hf": 4.21, "O": 61.69, "Ti": 4.21}, "method": "One cell of this glass, which learned potentials quenched from the melt and DFT then relaxed. One cell's values scatter about the glass's. Springs kept the hot anions from pairing. So fast a quench leaves more disorder than a real glass has, and the composition may really crystallise or unmix. VASP then calculated the cells in r²SCAN+rVV10 at one k-point, without spin. A cell counts as relaxed if no force is over 0.15 eV/Å. A learned potential proposes how the ions follow a strain or a field, and directions in which it slides are pinned. That can leave one cell's modulus a fifth too high. The moduli are Voigt's averages, an upper bound. Neighbours are counted within 1.32 times the cation's usual distance to its three nearest anions, and their means are over the cations. The mean bond length averages each kind of bond's median. The formation energy is from the elements' crystals and molecules, whose runs had their own cutoff and k-meshes, with no correction. The electrons' responses are plain r²SCAN's. The spectrum is of independent electrons on a finer mesh, with the empty bands raised by HSE06's shift. Tauc's line is fitted where α is 30,000 to 100,000 per cm, and no gap is given where it ends well below the cells' lowest transitions. The index is at 633 nm, from ε∞ in a finite field, with that spectrum's dispersion.", "check_against_measurements": {"summary": "Against measurements on dense films and bulk glasses of oxides and oxynitrides, this method's mean error, and its root-mean-square error in a change, were: density 1% low and 5% (45 cases); Young's modulus 18% low and 21% (29 cases); index 1% high and 3% (34 cases); dielectric constant κ 3% low and 37% (76 cases); Tauc gap 13% low and 23% (31 cases, and 1 with no value). Over amorphous materials of all sorts, they were 1% high and 2% for 50 bond lengths, and 1% high and 13% for 53 coordination numbers. No formation energy or thermal conductivity was compared.", "properties": {"density": {"bar": "met", "least_change_taken_as_resolved": "12%"}, "Young's modulus": {"bar": "missed, with an error in a change of 21% (23% among films), against a bar of 11% and 64% for predicting no change", "least_change_taken_as_resolved": "26%"}, "refractive index": {"bar": "missed, with an error in a change of 4.1% among films, against a bar of 3.5% and 19% for predicting no change", "least_change_taken_as_resolved": "7%"}, "dielectric constant κ": {"bar": "missed, with an error in a change of 37% (45% among films), against a bar of 15% and 90% for predicting no change", "least_change_taken_as_resolved": "57%"}, "Tauc gap": {"bar": "missed, with an error in a change of 23%, against a bar of 9% and 39% for predicting no change", "least_change_taken_as_resolved": "26%"}, "mean bond length": {"bar": "missed, with an error in a change of 2.7% among films, against a bar of 2% and 22% for predicting no change", "least_change_taken_as_resolved": "4%"}, "mean coordination number": {"bar": "missed, with an error in a change of 13% (15% among films), against a bar of 10% and 69% for predicting no change", "least_change_taken_as_resolved": "17%"}}}, "atoms_in_the_cell": {"Al": 30, "Hf": 4, "O": 61, "Ti": 4}, "density_g_per_cm3": 4.084, "youngs_modulus_gpa": 149.602, "mean_coordination": 4.921, "mean_bond_length_angstrom": 1.866, "formation_energy_ev_per_atom": -3.294, "static_dielectric_constant": 10.45, "refractive_index": 1.804, "tauc_gap_ev": 4.477, "bulk_modulus_gpa": 130.618, "shear_modulus_gpa": 57.139, "electronic_dielectric_constant": 3.179, "hse06_gap_between_levels_at_gamma_ev": 4.282, "failures": [], "structure_from_the_learned_potential": {"cubic_cell_side_angstrom": 10.317, "positions_angstrom": {"Al": [[7.051, 9.497, 5.613], [9.478, 5.364, 7.223], [5.668, 0.656, 0.608], [10.056, 9.952, 0.647], [1.163, 9.265, 2.741], [4.132, 0.005, 6.301], [6.966, 7.08, 7.045], [3.608, 4.526, 4.142], [0.24, 2.25, 2.638], [2.586, 1.459, 3.682], [8.634, 4.019, 2.917], [5.882, 1.103, 8.132], [0.94, 3.391, 8.734], [7.232, 4.072, 5.583], [4.573, 8.538, 8.708], [3.276, 7.624, 4.494], [4.798, 9.448, 3.314], [8.856, 7.364, 2.092], [5.382, 3.222, 2.445], [3.316, 2.531, 6.629], [1.53, 6.248, 9.263], [0.948, 5.432, 2.116], [7.543, 9.476, 9.32], [8.865, 2.242, 7.477], [3.288, 9.609, 0.971], [5.639, 3.986, 9.855], [10.154, 0.219, 5.386], [9.645, 8.43, 7.803], [0.699, 3.08, 5.704], [1.841, 8.465, 7.21]], "Hf": [[6.134, 6.389, 4.13], [7.345, 1.339, 3.615], [8.151, 2.238, 0.049], [0.63, 6.48, 4.851]], "O": [[0.406, 9.464, 6.697], [4.563, 3.633, 0.908], [6.973, 7.956, 10.215], [5.788, 5.829, 0.332], [5.745, 1.471, 2.277], [1.484, 9.552, 0.966], [4.272, 1.534, 7.622], [9.942, 6.358, 3.08], [2.102, 7.355, 5.904], [5.246, 9.443, 1.514], [8.407, 3.849, 6.89], [6.943, 7.769, 5.405], [1.812, 1.802, 1.969], [7.373, 3.22, 1.94], [9.689, 8.908, 2.079], [4.215, 6.24, 5.065], [6.32, 9.953, 4.003], [2.136, 3.223, 9.931], [0.79, 0.234, 3.899], [5.353, 7.24, 7.79], [0.897, 7.749, 8.519], [1.75, 7.857, 3.548], [9.369, 9.403, 9.425], [3.346, 9.263, 7.61], [9.744, 2.522, 8.993], [3.147, 1.215, 5.403], [10.2, 3.975, 2.043], [7.681, 1.247, 8.216], [4.66, 7.589, 3.006], [8.129, 6.236, 8.167], [3.718, 4.036, 5.875], [7.839, 4.978, 4.154], [6.631, 2.558, 4.934], [1.307, 2.675, 4.173], [8.474, 0.011, 5.001], [2.036, 5.284, 3.596], [7.474, 0.338, 0.444], [5.889, 0.054, 6.589], [4.078, 9.099, 4.991], [9.089, 2.427, 3.673], [5.262, 4.737, 3.342], [3.811, 0.862, 0.301], [1.692, 2.925, 7.2], [3.908, 8.151, 10.308], [6.005, 2.128, 9.78], [9.684, 1.328, 1.217], [7.12, 7.22, 2.473], [3.728, 2.858, 3.218], [9.964, 1.761, 6.227], [5.029, 4.316, 8.255], [3.175, 10.113, 2.796], [5.711, 9.903, 9.13], [7.838, 8.732, 7.575], [6.351, 5.481, 6.161], [0.194, 4.74, 5.77], [8.981, 6.33, 0.663], [9.682, 7.009, 6.411], [2.968, 6.035, 8.199], [7.478, 4.15, 9.794], [1.571, 6.028, 0.651], [0.363, 5.048, 8.519]], "Ti": [[5.591, 7.528, 1.14], [4.333, 5.534, 7.158], [7.615, 6.028, 9.942], [3.076, 2.471, 0.867]]}}, "structure_relaxed_by_dft": {"cubic_cell_side_angstrom": 10.304, "positions_angstrom": {"Al": [[7.044, 9.489, 5.591], [9.465, 5.357, 7.219], [5.658, 0.65, 0.604], [10.026, 9.944, 0.653], [1.168, 9.262, 2.735], [4.13, 0.006, 6.286], [6.961, 7.071, 7.033], [3.605, 4.52, 4.132], [0.245, 2.255, 2.649], [2.576, 1.449, 3.678], [8.63, 4.016, 2.923], [5.876, 1.098, 8.121], [0.947, 3.388, 8.735], [7.218, 4.057, 5.575], [4.569, 8.525, 8.689], [3.264, 7.614, 4.491], [4.794, 9.438, 3.301], [8.841, 7.355, 2.083], [5.384, 3.209, 2.449], [3.314, 2.532, 6.626], [1.535, 6.242, 9.257], [0.956, 5.432, 2.123], [7.532, 9.456, 9.309], [8.857, 2.236, 7.474], [3.268, 9.606, 0.954], [5.628, 3.973, 9.833], [10.15, 0.223, 5.387], [9.635, 8.428, 7.799], [0.699, 3.082, 5.698], [1.842, 8.451, 7.205]], "Hf": [[6.131, 6.378, 4.124], [7.351, 1.332, 3.588], [8.14, 2.238, 0.054], [0.616, 6.482, 4.854]], "O": [[0.414, 9.451, 6.688], [4.58, 3.622, 0.909], [6.953, 7.938, 10.194], [5.754, 5.828, 0.313], [5.736, 1.459, 2.269], [1.468, 9.548, 0.956], [4.272, 1.531, 7.611], [9.928, 6.355, 3.073], [2.101, 7.341, 5.899], [5.233, 9.424, 1.502], [8.392, 3.839, 6.888], [6.942, 7.761, 5.392], [1.803, 1.783, 1.968], [7.367, 3.202, 1.955], [9.669, 8.902, 2.086], [4.22, 6.24, 5.057], [6.324, 9.934, 3.975], [2.14, 3.224, 9.935], [0.795, 0.239, 3.897], [5.348, 7.227, 7.777], [0.898, 7.738, 8.512], [1.74, 7.851, 3.546], [9.356, 9.39, 9.414], [3.35, 9.25, 7.591], [9.734, 2.522, 8.993], [3.15, 1.218, 5.393], [10.194, 3.977, 2.049], [7.672, 1.237, 8.204], [4.648, 7.574, 2.991], [8.106, 6.21, 8.153], [3.713, 4.032, 5.861], [7.829, 4.977, 4.153], [6.606, 2.558, 4.897], [1.315, 2.679, 4.171], [8.473, 0.01, 4.988], [2.038, 5.283, 3.6], [7.466, 0.329, 0.445], [5.887, 0.048, 6.575], [4.08, 9.09, 4.973], [9.085, 2.436, 3.692], [5.256, 4.726, 3.34], [3.806, 0.873, 0.3], [1.693, 2.927, 7.197], [3.886, 8.15, 10.279], [6.002, 2.118, 9.764], [9.656, 1.331, 1.242], [7.107, 7.21, 2.462], [3.714, 2.854, 3.195], [9.96, 1.759, 6.231], [5.021, 4.302, 8.232], [3.165, 10.094, 2.782], [5.703, 9.888, 9.117], [7.827, 8.714, 7.572], [6.343, 5.471, 6.153], [0.187, 4.736, 5.769], [8.97, 6.327, 0.651], [9.662, 7.006, 6.413], [2.957, 6.024, 8.178], [7.46, 4.145, 9.804], [1.591, 6.016, 0.657], [0.361, 5.043, 8.518]], "Ti": [[5.565, 7.509, 1.141], [4.332, 5.531, 7.139], [7.591, 6.03, 9.926], [3.077, 2.477, 0.892]]}}, "run_times": ["melt and quench on the learned potential PET-MAD-S 1.6 (with VASP's single points, to correct its pressure), 6 runs (99 to 102 atoms): 4,633 to 5,154 s each on 4 vCPUs (AMD EPYC, Intel Xeon).", "r²SCAN+rVV10 relaxation in VASP, 6 runs (99 to 102 atoms): 173 to 765 s each on 16 vCPUs (AMD EPYC, Intel Xeon).", "r²SCAN response to a field in VASP, 4 runs (99 to 102 atoms): 900 to 1,780 s each on 16 vCPUs (AMD EPYC).", "r²SCAN+rVV10 force constants in VASP, 4 runs (99 to 102 atoms): 479 to 1,392 s each on 16 vCPUs (AMD EPYC).", "r²SCAN+rVV10 elastic constants in VASP, 6 runs (99 to 102 atoms): 659 to 1,935 s each on 16 vCPUs (AMD EPYC, Intel Xeon).", "HSE06 levels in VASP, 4 runs (99 to 102 atoms): 135 to 185 s each on 16 vCPUs (AMD EPYC).", "r²SCAN optical spectrum in VASP, 4 runs (99 to 102 atoms): 279 to 729 s each on 16 vCPUs (AMD EPYC, Intel Xeon)."]}